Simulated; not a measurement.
{"formula": "Zn0.943Pb0.057Se", "space_group": "F-43m", "property": "random alloy", "of": {"alloy": "Zn1-xPbxSe", "x": 0.057}, "method": {"name": "r²SCAN on a special quasirandom cell of 70 atoms, at 0 K and without the entropy of mixing; the gap is HSE06's without spin–orbit coupling, self-consistent on one k-point, plus what a dense mesh adds in the end members, and with degenerate band edges averaged", "program": "The DFT code, and icet 4.0 for the arrangement", "known_error": "In our tests on 14 alloys of tetrahedral semiconductors, the gap (with spin–orbit coupling, where that was calculated) was on average 0.2 eV narrower than the measured one (mostly at low temperature)."}, "notes": ["In our tests two codes' mixing energies differed by up to 1.3 meV per atom, which here would be 0.05 eV in the interaction parameter.", "The cell holds only 2 Pb atoms, so it is a rough stand-in for a random alloy.", "The distances are means over each shared site's 4 nearest atoms.", "The formation energy is relative to hcp Zn, fcc Pb and trigonal Se.", "Our list of phases has no other structure of this formula, so none was compared."], "caution": "Some of these results are doubtful; see the notes after them.", "values": {"band_gap_eV": 1.87, "band_gap_with_spin_orbit_eV": null, "gap_type": null, "bowing_at_this_x_eV": null, "end_members_gaps_in_this_structure_eV": {"ZnSe": 2.42, "PbSe": 1.06}, "mixing_energy_meV_per_atom": 22.4, "interaction_parameter_eV_per_shared_site": 0.832, "formation_energy_eV_per_atom": -0.804, "density_g_per_cm3": 5.39, "volume_Å3_per_atom": 23.47, "volume_above_vegards_law_percent": -0.4, "mean_nearest_neighbour_distances_Å": {"Zn–Se": 2.46, "Pb–Se": 2.87}}, "structure": {"cell": {"a": 5.726}, "sites": [[{"Zn": 0.943, "Pb": 0.057}, "4a", 0, 0, 0], ["Se", "4c", 0.25, 0.25, 0.25]], "relaxed_in": "r²SCAN", "starting_structure": "one between the relaxed ZnSe and PbSe, both begun in the structure of ZnSe, which is a measured one from the Crystallography Open Database"}, "ground_state": {"method": "r²SCAN", "program": "dft", "energy_above_hull_meV_per_atom": 37}, "notes_on_the_results": {"notes": ["The valence top has only 38% of its weight at Γ, unlike an end member's, so the gap counts as neither direct nor indirect. It may be narrower in a larger cell.", "The gap with spin–orbit coupling has no value, since the valence top's levels lie 0.67 eV apart in this cell, and the coupling moves them differently. Taken as it stands, the coupling's change of −0.19 eV would give 1.68 eV.", "The bowing has no value, since a band edge is unlike the end members'. Taken as they stand, the gaps would give 12.39 eV.", "That figure is of the gap at Γ, which is 2.42 eV in ZnSe and 4.56 in PbSe.", "Among measured and predicted phases the hull is of ZnSe (F-43m) and PbSe (Fm-3m), and lies 15 meV per atom below the end members in this structure, from which the mixing energy is taken.", "The structure is the supercell's average, in ZnSe's symmetry, and the atoms lie up to 0.56 Å from its sites. A learned potential took the relaxation's first steps, and DFT finished it."]}, "run_times": {"this_property": ["r²SCAN single point, 6 runs (2 atoms): from 5 s (6×6×6 k-mesh, spin-polarised) to 12 s (280 k-points) on 4 vCPUs, summing to 45 s.", "r²SCAN relaxation, 5 runs (2 atoms): from 4 s (6×6×6 k-mesh, 4 steps) to 11 s (8×8×8 k-mesh, 3 steps) on 4 vCPUs, summing to 36 s.", "r²SCAN relaxation (70 atoms, 2×2×2 k-mesh, 7 steps): 3.0 min on 16 vCPUs (AMD EPYC).", "r²SCAN single point with band energies, 8 runs: from 4 s (2 atoms, 6×6×6 k-mesh, bands at 51 k-points) to 68 s (70 atoms, 1 k-point, bands at 1 k-point) on 4 vCPUs, summing to 1.8 min.", "The learned potential PET-MAD, first guess at the structure, which DFT may not use (2 atoms): 10 s on 4 vCPUs (AMD EPYC).", "The learned potential PET-MAD, relaxations of the shaken end members, with the choice of their supercell (70 atoms): 2.0 min on 4 vCPUs (Intel Xeon).", "HSE06 single point with band energies, 4 runs (2 atoms, bands at 3 k-points): from 9 s to 14 s (both of those: 35 k-points) on 16 vCPUs (AMD EPYC), summing to 48 s.", "icet and the learned potential PET-MAD, search for a special quasirandom structure, and its relaxation to start DFT from (70 atoms): 32 s on 4 vCPUs (Intel Xeon).", "r²SCAN+SOC single point with band energies, 2 runs (2 atoms, 35 k-points, bands at 3 k-points): 8 to 13 s each on 4 vCPUs (AMD EPYC).", "r²SCAN+SOC single point with band energies (70 atoms, 1 k-point, bands at 1 k-point): 60 s on 16 vCPUs (AMD EPYC).", "HSE06 single point with unfolded bands (70 atoms, 1 k-point, bands at 1 k-point): 14 min on 16 vCPUs (AMD EPYC).", "Together these used 5.5 vCPU-hours.", "Its runs, timed or not, include those on its pure end members."]}}